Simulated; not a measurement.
{"formula": "InMo3Se3", "space_group": "P6_3/m", "property": "orbital make-up of the electronic states", "method": {"name": "r²SCAN, with Löwdin's projections of the states", "program": "our DFT code", "known_error": "In our tests on 61 crystals, our DFT code and VASP agreed within 0.05 eV on a centre and 1 point on a share nine times in ten, but another choice of orbitals often changes a share by 10 to 60% of itself, and typically moves a centre by 0.1 eV, or by 0.3 for an early metal's d and 0.7 for a metal's p."}, "notes": ["Our DFT code projects the states on free atoms' orbitals, made orthogonal by Löwdin's method, and our own script averages over energy, so counts and shares are approximate.", "A shell's centre is the mean energy of the middle 80% of its filled states, over all its element's atoms, and its marks are the means around their 10% and 90% points. Its count includes its share of the bonds, so a formally empty shell has one too.", "Energies are from the Fermi level, and states are counted down to −17 eV. A shell may have gaps between its marks, so its centre is a mean and needn't be a level. Weight in a distant band can pull a mark far out, and the centre too.", "Densities of states are of both spins, and are converged to about 5%, except beside narrow peaks and in dips. Those at the Fermi level are averaged over about 0.1 eV, so beside a steep edge they take in its tail.", "The rest of the states lies in shells that aren't named, such as most elements' outer s, or in no orbital, as between the atoms. Most metals' empty p shells aren't projected on, so their neighbours' counts and shares take in part of that weight.", "These states are calculated without spin–orbit coupling, which would split In 5p and Se 4p."], "caution": "The crystal's structure or ground state is in some doubt; see the notes after the results.", "structure": {"cell": {"a": 9.049, "c": 4.494}, "sites": [["In", "2c", "1/3", "2/3", 0.25], ["Mo", "6h", 0.0324, 0.182, 0.25], ["Se", "6h", 0.3642, 0.2972, 0.25]], "relaxed_in": "r²SCAN", "starting_structure": "a calculated one from the Materials Project"}, "values": {"filled_shells": {"In 5s": {"electrons_per_atom": 1.9, "centre_eV": -4.22, "lower_mark_eV": -6.6, "upper_mark_eV": -1.6}, "In 5p": {"electrons_per_atom": 0.9, "centre_eV": null, "lower_mark_eV": null, "upper_mark_eV": -1.9}, "Mo 4d": {"electrons_per_atom": 5.2, "centre_eV": -3.16, "lower_mark_eV": -6.0, "upper_mark_eV": -1.4}, "Se 4p": {"electrons_per_atom": 4.5, "centre_eV": -4.03, "lower_mark_eV": -6.1, "upper_mark_eV": -1.7}}, "states_at_the_fermi_level_per_eV_per_atom": 0.017, "mean_states_per_eV_per_atom_in_ranges_from_the_fermi_level": {"−1.5 to 0 eV": 0.26, "−0.3 to 0 eV": 0.043, "0 to 0.3 eV": 0.015, "0 to 1.5 eV": 0.66}, "shares_at_the_fermi_level_percent": {"Mo 4d": 81, "Se 4p": 11, "In 5p": 6, "the rest": 2}, "states_at_the_fermi_level_per_eV_per_atom_of_its_element": {"In 5s": 0.0, "In 5p": 0.007, "Mo 4d": 0.032, "Se 4p": 0.004}}, "ground_state": {"method": "r²SCAN", "program": "our DFT code", "energy_above_hull_meV_per_atom": 0, "magnetic_order": "none"}, "notes_on_the_results": {"notes": ["Part of In 5p lies far down, among the s bands, which pull its lower mark down to −14.2 eV, and can pull its centre too, which comes out at −5.49 eV, so neither is given as a value.", "Within 1.5 eV of the Fermi level the density of states, per eV and atom and averaged over about 0.1 eV, is highest (1.29) at the lower end of that range. Unaveraged, it is under 0.002, as in a gap or a very light band, from about −0.17 to +0.13 eV.", "The remaining notes are on the crystal's structure and ground state.", "The ground state's bands, in r²SCAN, touch or overlap only slightly, and that functional can close a real gap."]}, "run_times": {"this_property": ["Our DFT code, r²SCAN single point with density of states (14 atoms, 112 k-points, 1,215-point k-mesh for the density of states): 28 s on 16 vCPUs (AMD EPYC)."]}}